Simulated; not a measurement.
{"formula": "USbTe", "space_group": "P4/nmm", "property": "optical response and colour of a metal", "method": {"name": "r²SCAN+rVV10", "program": "dft", "known_error": "In our tests on 21 metals, its reflectance near 633 nm missed the measured one by 4 percentage points in the median, but by 19 to 28 in copper, TiN and AuAl₂, and in an earlier test by 38 in VN."}, "notes": ["The spectrum is that of independent particles, without local fields or spin–orbit coupling. The free electrons' damping isn't calculated, but taken as 0.1 eV. The transitions between bands are smeared by 0.1 eV, and their lifetimes, which would smooth peaks and dips, are left out.", "A reflectance is a flat surface's at normal incidence, and the colour is that of its mirror reflection in daylight. They and ε are means over polarisations. The film is free-standing and has that mean ε, and the sunlight is AM1.5G. The sphere is far smaller than the wavelength, and a value for a range is a mean over photon energy. The dip is the lowest clear local minimum from 390 to 750 nm, and its place is only rough.", "The lowest plasmon is taken as the first energy at which ε₁ rises through zero with an ε₂ under 2, or under 5 if that zero is sharp. The strongest peak of energy loss can lie far higher. Over 8 eV ε₁ often grazes zero, so the plasmon can be many eV wide, and another zero could have counted. Its energy hasn't been tested against measurement.", "The remaining notes are on the crystal's structure and ground state.", "A partly filled 5f shell has several states in r²SCAN, and a calculation can end in one that is up to 0.1 eV per atom above the lowest, with another gap and another ranking of the magnetic orders. In our tests, r²SCAN's volumes for metals with moments on uranium ran from 4% too small to 7% too large.", "DFT can miss strong correlation in the 5f bands of uranium, so the real states at the Fermi level may be quite different.", "r²SCAN+rVV10 can give a metal moments that are too large, or that the real one lacks, and can choose the wrong order."], "caution": "The crystal's structure or ground state is in some doubt; see the notes after the results.", "structure": {"origin_choice": 2, "cell": {"a": 4.32, "c": 9.262}, "sites": [["U", "2c", 0.25, 0.25, 0.27], ["Sb", "2a", 0.75, 0.25, 0], ["Te", "2c", 0.25, 0.25, 0.6273]], "relaxed_in": "r²SCAN+rVV10", "starting_structure": "a measured one from the Crystallography Open Database"}, "values": {"unscreened_plasma_energy_of_free_electrons_eV": 3.67, "least_unscreened_plasma_energy_over_polarisations_eV": 0.55, "polarisation_of_plasmon_and_onset": "across c", "lowest_plasmon_eV": 15.9, "interband_onset_eV": null, "reflectance_percent": {"450 nm": 38, "550 nm": 31, "633 nm": 31, "650 nm": 33}, "permittivity_at_633_nm": {"ε1": 5.7, "ε2": 5.5}, "dip_in_reflectance": {"wavelength_nm": 600, "reflectance_percent": 29}, "interband_ε2": {"0.5 eV": 22, "0.75 eV": 20, "1 eV": 31, "1.25 eV": 12, "1.5 eV": 7.7, "2 eV": 5.4, "3 eV": 10, "5 eV": 11}, "colour_CIELAB": {"L*": 63, "a*": 0, "b*": -8, "C*": 8}, "sunlight_absorbed_by_an_opaque_piece_percent": 53, "daylight_through_a_10_nm_film_percent": 49, "width_of_hyperbolic_range_eV": 0.37, "absorption_of_a_small_sphere_in_water_um2_per_um3": {"400 to 700 nm": 13, "700 to 1350 nm": 7.7}, "mean_interband_ε2_from_800_to_2500_nm": 18}, "ground_state": {"method": "r²SCAN+rVV10", "program": "dft", "energy_above_hull_meV_per_atom": 0, "magnetic_order": "ferromagnetic", "kind_of_order_is_decided_in_this_method": false}, "notes_on_the_results": {"notes": ["The free electrons' plasma energy is 3.67 eV (4.5 across c and 0.5 along c). The plasmon is given for light polarised across c, where the crystal conducts best. That polarisation's ε₁ first rises through zero at 1.90 eV, but with an ε₂ of 5.2 that is too damped to count as a plasmon. The lowest zero that is sharp, or has little loss, is the plasmon at 15.90 eV.", "Up to 8 eV, the mean ε₂ of the transitions between bands has local peaks of 31 at 1.0 eV and 15 at 3.9 eV. For light polarised across c, the ε₂ of the transitions between bands is already over 1 at 0.3 eV, the lowest energy that is looked at, so no onset is given. A clear window, in which it stays under 1 just above the plasmon, is looked for only where the plasmon lies under 5 eV.", "At 633 nm, depending on the polarisation, it reflects 27% across c and 37% along c, a contrast of 10 points.", "Between 0.5 and 5 eV, a small sphere of it in water absorbs with its most prominent peak at 1.78 eV, where its cross-section for each volume is 24 μm² per μm³ and ε is −2.6 + 5.4i for the polarisation that absorbs most. By 5 eV that cross-section has risen further, to 41. The sphere's plasmon needs ε₁ near −3.5 and a small ε₂.", "From 1.18 eV to 1.55 eV the crystal is hyperbolic: ε₁ is negative for one polarisation and positive for another, and in both larger in size than ε₂. The loss matters least at 1.36 eV, where ε is −15 + 13i across c and 15 + 5.4i along c. Its lower end is set by the negative ε₁, and just beyond it ε is −24 + 24i across c. Its upper end is set by the negative ε₁, and just beyond it ε is −8.1 + 8.2i across c.", "These are the figures of the magnetic order that is given, and can change much with that order. The plasma energy and colour can be far off if the moments are false. Correlation, which makes the electrons of a narrow f band heavier, is left out, so the real plasma energies are probably lower. r²SCAN+rVV10 misplaces the f levels of uranium, so the transitions from or to them are unreliable.", "The remaining notes are on the crystal's structure and ground state.", "Only estimates put some other structures of this formula higher, so one may still be lower. They rest partly on a stored DFT result in the DFT code's r²SCAN, shifted by a fit to the scale of the DFT code's r²SCAN+rVV10, and partly on a structure that a learned potential relaxed, and DFT didn't.", "The ground state's moments on uranium are the spins alone, without the orbital moments that spin–orbit coupling brings. The real moments on uranium, and their order, may be quite different, and in many such metals they vanish.", "The magnetic order is undecided, since the lowest states are too close to rank with confidence."]}, "run_times": {"this_property": ["r²SCAN+rVV10 single point with independent-particle optics (6 atoms, 512 k-points, 72 empty bands, spin-polarised): 17 min on 16 vCPUs (AMD EPYC)."]}}